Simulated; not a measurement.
{"material": "amorphous Si₂N₂O", "defect": "C in place of Si", "method": "These results are calculated by density functional theory, in the hybrid HSE06 unless a key names another functional. The film is modelled by 6 periodic cells, with no surface, which were chosen from 32 for a low energy, a wide gap and few dangling bonds. First the learned potential PET-MAD-S 1.6 quenched 1 from the melt at about 60 K/ps, with springs to keep hot anions from pairing; learned NEP potentials quenched 5 from the melt at about 4 K/ps and a chosen density, with springs against gas molecules, and the learned PET-MAD-S 1.6 annealed those. r²SCAN then aged each by keeping whichever of over 100 local disturbances lowered it, and r²SCAN+rVV10 relaxed it to zero stress. Plain r²SCAN then relaxed its atoms once more. Each site is a random Si atom of a cell. The film only relaxes about the defect, and isn't melted or annealed with it, so an impurity that was there during growth may be bonded otherwise. Our plane-wave PAW DFT code relaxed each charge at fixed volume and spin, first in r²SCAN (500 eV) from distorted starts and from the neighbouring charges' structures, and then in HSE06 (450 eV) from the best of those, at the k-point (¼, ¼, ¼), with Γ too for the band edges. Spin–orbit coupling and zero-point motion are left out. Charged cells have Kumagai and Oba's correction, and vertical levels that of Gake et al., both in our own code, with the film's dielectric constants from perturbation theory in r²SCAN, at Γ in one to three of its cells.", "known_error": "In our tests, mostly on vacancies, H and main-group guests in oxides and nitrides, a site's thermodynamic level in HSE06 moved by 0.05 eV in VASP at the same structures (root mean square), by 0.2 in a cell four times as large, and by 0.2 with 60% more starts, which moved a mean of six sites by 0.1. Most hardly moved, and a few by 1 eV or more. Those starts moved HSE06's vertical levels by 0.4 eV, and formation energies in both HSE06 and r²SCAN by 0.2, apart from two sites in Si₃N₄. Where we compared them, HSE06's gaps of such cells lay from about 1.5 eV under measured ones (SiO₂ and AlN) to about 1 over (Nb₂O₅), so whether a level near an edge is in a real film's gap isn't settled.", "check_against_measurements": "We found no measured level of an identified defect in an amorphous nitride. In HSE06, eleven vertical levels in amorphous oxides were 0.9 eV from measured absorption, photoemission and detrapping energies (root mean square), which misses our bar of 0.6, though an absorption also has the attraction that these leave out. The error in a change was 1.2 eV, against 2.1 for predicting none. HSE06's thermodynamic levels in two silicate glasses failed against redox potentials in melts: under 80% of pairs were in order, and changes were worse than predicting none. A melt compensates each charge and these cells don't, and the errors follow the defect's charge, by about 1 eV for each unit.", "definitions": "A level is the Fermi level at which two relaxed charges are equal in energy, whatever barrier lies between them. A vertical level keeps the atoms of its first charge, and has no attraction between electron and hole. Each method's edges are its own highest filled and lowest empty levels of the same cell with nothing added. They can be tail states, and they and the film's own traps can lie on the miscoordinated atoms that a fast quench leaves. U is the level at which a charge gains an electron less that at which it loses one. It is given only at sites where every carrier is on or beside the defect, and the spin on the C changes in both steps with no bond between anions made or broken, so its mean needn't be the difference of the mean levels. A carrier counts as spread if under about half of it lies in a sphere of 15 atoms' volume. So small a cell can't hold a shallow, hydrogen-like state. A state with no unpaired electron is spin-restricted. Each method has its own state of each charge, which is the lowest that it found, except that one with a spread carrier has to be 0.7 eV lower to count, and one with a carrier trapped elsewhere 0.5 eV. Charges that weren't tried can be lower, as the film itself can trap further carriers. A bond is any contact within 0.45 Å of the covalent radii's sum that no third atom bridges at over 80°. Formation energies have the Fermi level at the method's own valence edge, and exchange atoms with graphite and Si. They leave out what the glass itself gained, where undoing the defect shows a gain. If the C held all the change, its formal valence would be the charge plus 4.", "charges_tried": ["+1", "0", "−1", "−2"], "sites": 6, "levels": [{"charges": "+1/0", "above_valence_edge_in_hse06_ev": {"mean": 0.65, "standard_deviation": 0.37, "sites": 6}, "below_conduction_edge_in_hse06_ev": {"mean": 4.03, "standard_deviation": 0.23, "sites": 6}, "above_valence_edge_by_site_in_hse06_ev": [1.02, 0.84, 0.05, 0.83, 0.35, 0.81], "above_valence_edge_in_r2scan_ev": {"mean": 0.09, "standard_deviation": 0.4, "sites": 6}, "notes_on_hse06": ["At all 6 sites a carrier lies mainly on the film's atoms beyond the defect's first neighbours at charge +1, in a trap that the film has anyway or that the defect made."]}, {"charges": "0/−1", "above_valence_edge_in_hse06_ev": {"mean": 3.5, "standard_deviation": 0.66, "sites": 6}, "below_conduction_edge_in_hse06_ev": {"mean": 1.18, "standard_deviation": 0.68, "sites": 6}, "above_valence_edge_by_site_in_hse06_ev": [4.05, 3.55, 3.56, 3.43, 2.29, 4.13], "above_valence_edge_in_r2scan_ev": {"mean": 2.74, "standard_deviation": 0.59, "sites": 6}}, {"charges": "−1/−2", "above_valence_edge_in_hse06_ev": {"mean": 2.72, "standard_deviation": 0.63, "sites": 6}, "below_conduction_edge_in_hse06_ev": {"mean": 1.97, "standard_deviation": 0.79, "sites": 6}, "above_valence_edge_by_site_in_hse06_ev": [1.82, 2.92, 2.73, 3.75, 2.41, 2.67], "above_valence_edge_where_all_carriers_are_on_or_beside_the_defect_in_hse06_ev": {"mean": 2.68, "standard_deviation": 0.7, "sites": 5}, "above_valence_edge_in_r2scan_ev": {"mean": 2.06, "standard_deviation": 0.64, "sites": 6}, "notes_on_hse06": ["At 1 of the 6 sites a carrier lies mainly on the film's atoms beyond the defect's first neighbours at charge −2, in a trap that the film has anyway or that the defect made."]}, {"charges": "0/−2", "above_valence_edge_in_hse06_ev": {"mean": 3.11, "standard_deviation": 0.43, "sites": 6}, "below_conduction_edge_in_hse06_ev": {"mean": 1.58, "standard_deviation": 0.56, "sites": 6}, "above_valence_edge_by_site_in_hse06_ev": [2.93, 3.24, 3.14, 3.59, 2.35, 3.4], "above_valence_edge_where_all_carriers_are_on_or_beside_the_defect_in_hse06_ev": {"mean": 3.08, "standard_deviation": 0.48, "sites": 5}, "above_valence_edge_in_r2scan_ev": {"mean": 2.4, "standard_deviation": 0.41, "sites": 6}, "notes_on_hse06": ["At 1 of the 6 sites a carrier lies mainly on the film's atoms beyond the defect's first neighbours at charge −2, in a trap that the film has anyway or that the defect made."]}], "vertical_levels": [{"from_charge": "0", "to_charge": "−1", "above_valence_edge_in_hse06_ev": {"mean": 4.46, "standard_deviation": 0.74, "sites": 4}, "below_conduction_edge_in_hse06_ev": {"mean": 0.22, "standard_deviation": 0.75, "sites": 4}, "above_valence_edge_by_site_in_hse06_ev": [null, 4.42, null, 4.89, 3.45, 5.1], "notes_on_hse06": ["At 2 of the 6 sites there is no value, as a carrier lay away from the defect, the orbital nearest the gap wasn't the defect's, the changed state wasn't found on it, or a calculation failed. The mean leaves such sites out.", "At 2 of the 6 sites it lies within the conduction band."]}, {"from_charge": "−1", "to_charge": "0", "above_valence_edge_in_hse06_ev": {"mean": 1.41, "standard_deviation": 0.59, "sites": 6}, "below_conduction_edge_in_hse06_ev": {"mean": 3.28, "standard_deviation": 0.56, "sites": 6}, "above_valence_edge_by_site_in_hse06_ev": [1.87, 2.33, 1.16, 1.41, 0.9, 0.79]}, {"from_charge": "−1", "to_charge": "−2", "above_valence_edge_in_hse06_ev": {"mean": 5.47, "standard_deviation": 0.47, "sites": 4}, "below_conduction_edge_in_hse06_ev": {"mean": -0.66, "standard_deviation": 0.33, "sites": 4}, "above_valence_edge_by_site_in_hse06_ev": [5.87, null, null, 5.68, 5.54, 4.79], "notes_on_hse06": ["At 4 of the 6 sites it lies within the conduction band.", "At 2 of the 6 sites there is no value, as a carrier lay away from the defect, the orbital nearest the gap wasn't the defect's, the changed state wasn't found on it, or a calculation failed. The mean leaves such sites out."]}, {"from_charge": "−2", "to_charge": "−1", "above_valence_edge_in_hse06_ev": {"mean": 0.86, "standard_deviation": 0.24, "sites": 2}, "below_conduction_edge_in_hse06_ev": {"mean": 3.8, "standard_deviation": 0.3, "sites": 2}, "above_valence_edge_by_site_in_hse06_ev": [null, null, null, null, 0.69, 1.03], "notes_on_hse06": ["At 4 of the 6 sites there is no value, as a carrier lay away from the defect, the orbital nearest the gap wasn't the defect's, the changed state wasn't found on it, or a calculation failed. The mean leaves such sites out."]}], "u_by_charge_in_hse06_ev": {"−1": {"mean": -0.82, "standard_deviation": 1.07, "sites": 5}}, "states_in_hse06": [{"charge": "+1", "sites_by_where_its_carriers_lie": {"some trapped elsewhere in the film": 6}, "sites_where_it_is_the_lowest_of_the_charges_tried_somewhere_in_the_gap": 6, "sites_by_unpaired_electrons": {"1": 6}, "sites_by_element_with_most_spin": {"N": 6}, "spin_on_the_added_C_where_the_state_has_unpaired_electrons": {"mean": 0.0, "standard_deviation": 0.0, "sites": 6}, "bonds_of_the_added_C": {"N": {"mean_number": 2.2, "mean_length_angstrom": 1.37}, "O": {"mean_number": 0.8, "mean_length_angstrom": 1.3}}, "formation_energy_in_r2scan_ev": {"mean": 5.39, "standard_deviation": 1.15, "sites": 6}}, {"charge": "0", "sites_where_it_is_the_lowest_of_the_charges_tried_somewhere_in_the_gap": 6, "sites_by_unpaired_electrons": {"0": 6}, "bonds_of_the_added_C": {"N": {"mean_number": 2.2, "mean_length_angstrom": 1.4}, "O": {"mean_number": 1.0, "mean_length_angstrom": 1.32}}, "formation_energy_in_r2scan_ev": {"mean": 5.48, "standard_deviation": 1.22, "sites": 6}}, {"charge": "−1", "sites_by_where_its_carriers_lie": {"on or beside the defect": 6}, "sites_where_it_is_the_lowest_of_the_charges_tried_somewhere_in_the_gap": 2, "sites_by_unpaired_electrons": {"1": 6}, "sites_by_element_with_most_spin": {"C": 6}, "spin_on_the_added_C_where_the_state_has_unpaired_electrons": {"mean": 0.65, "standard_deviation": 0.02, "sites": 6}, "bonds_of_the_added_C": {"N": {"mean_number": 2.0, "mean_length_angstrom": 1.43}, "O": {"mean_number": 0.8, "mean_length_angstrom": 1.36}}, "formation_energy_in_r2scan_ev": {"mean": 8.22, "standard_deviation": 1.08, "sites": 6}}, {"charge": "−2", "sites_by_where_its_carriers_lie": {"on or beside the defect": 5, "some trapped elsewhere in the film": 1}, "sites_where_it_is_the_lowest_of_the_charges_tried_somewhere_in_the_gap": 6, "sites_by_unpaired_electrons": {"0": 6}, "the_guests_spin_and_bonds_are_of": "the 5 of these sites with no carrier elsewhere", "bonds_of_the_added_C": {"N": {"mean_number": 1.4, "mean_length_angstrom": 1.38}, "Si": {"mean_number": 0.8, "mean_length_angstrom": 1.88}, "O": {"mean_number": 0.8, "mean_length_angstrom": 1.4}}, "formation_energy_in_r2scan_ev": {"mean": 10.28, "standard_deviation": 1.19, "sites": 6}}], "film": {"cells": 6, "atoms_in_a_cell": {"N": 44, "O": 22, "Si": 44}, "atoms_of_all_its_cells_by_number_of_bonds_in_r2scan": {"N": {"2": 3, "3": 257, "4": 4}, "O": {"2": 128, "3": 4}, "Si": {"4": 259, "5": 5}}, "density_in_r2scan_rvv10_g_per_cm3": 2.84, "static_dielectric_constant_in_r2scan": 6.31, "electronic_dielectric_constant_in_r2scan": 3.33, "gap_in_hse06_ev": 4.68, "gap_in_r2scan_ev": 3.73, "cells_found_to_trap_one_hole_stably_with_nothing_added_in_hse06": "6 of 6", "level_of_that_hole_above_valence_edge_in_hse06_ev": {"mean": 0.44, "standard_deviation": 0.3, "sites": 6}, "cells_found_to_trap_one_electron_stably_with_nothing_added_in_hse06": "6 of 6", "level_of_that_electron_above_valence_edge_in_hse06_ev": {"mean": 3.75, "standard_deviation": 0.5, "sites": 6}}, "run_times": ["a batch of r²SCAN relaxations in our DFT code, 124 runs (110 atoms): 11 to 806 s each on 16 vCPUs (AMD EPYC).", "a batch of r²SCAN single points in our DFT code, 6 runs (110 atoms): 8 to 13 s each on 16 vCPUs (AMD EPYC).", "a batch of HSE06 relaxations in our DFT code, 39 runs (110 atoms): 58 to 1,296 s each on 16 vCPUs (AMD EPYC, Intel Xeon).", "a batch of HSE06 single points in our DFT code, 12 runs (110 atoms): 23 to 527 s each on 16 vCPUs (AMD EPYC)."]}